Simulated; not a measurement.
{"formula": "Na4In3AsS8", "space_group": "R-3m", "property": "spin–orbit splittings at the band edges", "method": {"name": "r²SCAN with spin–orbit coupling", "program": "dft", "known_error": "In our tests on 11 semiconductors with no atom heavier than tellurium, r²SCAN's split-off energies were typically 5% under the measured ones (in Carrier and Wei, arXiv:cond-mat/0403409), while its gaps are usually too narrow, and its spin splittings have had only one test against measurement (Sakano et al., arXiv:1205.3005)."}, "notes": ["The bands, and so the gap, were made self-consistent with spin–orbit coupling, with no atom moved.", "The crystal has an inversion, which with time reversal keeps every level twofold, so no band's spins are split.", "Coordinates of k are in the reciprocal axes of the conventional cell.", "The remaining notes are on the crystal's structure and ground state.", "The gap in r²SCAN is typically 20 to 30% too narrow, by our tests."], "structure": {"cell": {"a": 7.607, "c": 19.915}, "sites": [["Na", "3a", 0, 0, 0], ["Na", "9e", 0.5, 0, 0], ["In", "9d", 0.5, 0, 0.5], ["As", "3b", 0, 0, 0.5], ["S", "6c", 0, 0, 0.2398], ["S", "18h", 0.1652, 0.8348, 0.5733]], "relaxed_in": "r²SCAN", "starting_structure": "a calculated one from the Alexandria database"}, "values": {"r²SCAN_gap_without_the_coupling_eV": 1.75, "r²SCAN_gap_with_the_coupling_eV": 1.75, "valence_top_at": "near k = (0.29, 0.4, 0.58)", "conduction_bottom_at": "Γ", "valence_spin_splitting_meV": 0, "valence_spin_splitting_coefficient_α_eV_Å": 0, "conduction_spin_splitting_meV": 0, "conduction_spin_splitting_coefficient_α_eV_Å": 0}, "ground_state": {"method": "r²SCAN", "program": "dft", "energy_above_hull_meV_per_atom": 35, "magnetic_order": "none"}, "notes_on_the_results": {"notes": ["Without the coupling, neither edge is a threefold level that lies clear of the other bands, so no split-off energy is given."]}, "run_times": {"this_property": ["r²SCAN+SOC single point with band energies (16 atoms, 3×3×3 k-mesh, with a search for the band edges over many further k-points): 8 s on 16 vCPUs (Intel Xeon)."]}}